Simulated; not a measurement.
{"step": "CHCHCHCHCH* + O* → CHCHCHCHC* + OH*", "face": "Pt(111)", "about": "Part of a network of reactions for the thermal atomic layer deposition of Pt on itself. The slab was cut from the crystal at rev-vdW-DF2's lattice (a = 3.954 Å), and is 6.8 Å thick, with its lowest 50% of atoms held. In rev-vdW-DF2's tests of this slab with Cl, CO and an adatom, a finer k-mesh than the energies' moved an energy of adsorption by up to 0.02 eV (1.5%), a wider cell (where the site was the same) by 0.03 eV (1.7%), and more held layers by 0.04 eV (2.7%), where the percentages are of those energies' mean size.", "method": "Plane-wave PAW DFT in our DFT code. rev-vdW-DF2 made the structures and vibrations, from starts that learned potentials proposed, and r²SCAN+rVV10, optB88-vdW and RPBE are single points on those structures. optB88-vdW is close kin to rev-vdW-DF2, so their agreement shows little, and RPBE has no dispersion, so it binds large fragments too weakly. A star marks what is adsorbed. Each fragment is alone in its cell on a clean face, where a film that grows is crowded and rough. Energies are electronic, with no zero-point energy unless they say so. The slab is Pt76, with its lowest 38 atoms held, in a cell of 1.29 nm² by 22.5 Å, with a dipole correction. Its k-mesh is 2×2 shifted for structures and 3×3 shifted for energies, which are extrapolated from a Gaussian smearing of 0.2 eV. Each energy had a search for lower electronic states. rev-vdW-DF2's also tested for a magnet, and the other methods have spin only where it found one. Wavenumbers are with the slab held still, so by the reduced mass the stretch of a bond to one of its atoms is too low, by up to about half where that atom is much the lighter. Reactants and products are each at their lowest found, and apart, from runs that aren't among those timed here. Atoms count as bonded within 1.22 times the sum of their covalent radii plus 0.1 Å, and hollows of different stacking aren't told apart.", "search": "The learned potential PET-MAD began 18 scans and 40 guesses with the bonds half made, and refined the lowest, which it also tried at 24 other places. Another learned potential climbed from 32 copies of the lowest tops. DFT tried 2 of the lowest paths, and a lower one may exist. Moves between sites and conformers are taken to be faster than the step. One calculator jumped between all these structures, which is the likely cause of any warning on its trajectory's energy.", "known_errors": ["Against 15 barriers of small molecules on Ru, Rh, Ir and NiAl, derived from measurements (three are those of functionals that match molecular beams, one of them RPBE), the mean absolute error was 0.41 eV (46% of the mean size) in rev-vdW-DF2, 0.50 (55%) in r²SCAN+rVV10, 0.35 (39%) in optB88-vdW and 0.16 (18%) in RPBE. On average rev-vdW-DF2 put the 7 from the gas 0.56 eV (77%) too low, the 5 splittings on the surface 0.29 eV (31%) too low and the 3 recombinations 0.28 eV (22%) too high. In rev-vdW-DF2, 29 differences between them of over 0.2 eV (0.87 on average) were 58% off, and 86% had the right sign. So rev-vdW-DF2 missed our pass mark (0.2 eV and 25%, with differences under 50% off and 85% right in sign). RPBE met it. Trends between faces are barely tested. No measured case had a halogen, a precursor or a large ligand, or was on Mo or a silicide.", "A random 162 steps were searched again on PET-MAD alone, about three times as hard and from another seed. In rev-vdW-DF2 its top was over 0.1 eV lower (about 14% of a typical barrier) in 24, and that much higher in 11. Only 10 of the lower ones were converged saddles that lead to the products, and those were at most 0.5 eV lower.", "As a test of the program alone, VASP made r²SCAN+rVV10 single points on the same structures for 1099 steps of smaller fragments without spin. Its barriers differed from our DFT code's by a mean 0.004 eV (0.6% of their mean size), and by at most 0.03."], "outcome": "The top is a saddle that was converged on DFT's forces, with a negative curvature along its mode. DFT relaxations from its two sides gave the structures before and after it. Those could stop at 0.05 eV/Å, so either may be a shelf and no true minimum.", "top_above_the_reactants_eV": {"rev-vdW-DF2": 1.29, "r²SCAN+rVV10": 1.41, "optB88-vdW": 1.31, "RPBE": 1.28, "range": "0.13 eV, 10% of their mean size (0.12 eV without RPBE)"}, "reaction_energy_eV": {"rev-vdW-DF2": -0.07, "r²SCAN+rVV10": -0.11, "optB88-vdW": -0.03, "RPBE": -0.13, "range": "0.10 eV, of values near zero (0.08 eV without RPBE)", "signs": "too near zero to tell"}, "rates": {"about": "By transition-state theory, at kT/h over the highest in free energy of the top and the two sides, with no tunnelling, diffusion or count of equivalent paths. Where two fragments meet, a constant is per site, and is to be multiplied by both coverages. The adsorbate's atoms vibrate harmonically on a rigid slab, with imaginary modes and those under 50 cm⁻¹ raised to that, which understates the entropy of what is loosely bound.", "°C": [200, 300, 400], "forward": {"rev-vdW-DF2_zero_point_change_to_the_top_eV": -0.14, "rev-vdW-DF2_prefactor_over_the_top_at_300_°C_per_s": "1.1e+13", "log10_rate_constant_per_s": {"rev-vdW-DF2": [0.8, 3.0, 4.5], "r²SCAN+rVV10": [-0.6, 1.9, 3.6], "optB88-vdW": [0.5, 2.7, 4.3], "RPBE": [0.9, 3.1, 4.6], "range": [1.5, 1.2, 1.0], "range_without_RPBE": [1.4, 1.1, 0.9]}}, "backward": {"rev-vdW-DF2_zero_point_change_to_the_top_eV": -0.14, "rev-vdW-DF2_prefactor_over_the_top_at_300_°C_per_s": "4.3e+12", "log10_rate_constant_per_s": {"rev-vdW-DF2": [-0.3, 1.9, 3.5], "r²SCAN+rVV10": [-2.1, 0.5, 2.3], "optB88-vdW": [-0.2, 2.1, 3.6], "RPBE": [-0.8, 1.5, 3.2], "range": [1.9, 1.6, 1.3], "range_without_RPBE": [1.9, 1.6, 1.3]}}}, "in_rev-vdW-DF2": {"apart": {"CHCHCHCHCH*": "C to 2 Pt (×2); C to 1 Pt (×3)", "O*": "O to 3 Pt", "CHCHCHCHC*": "C to 3 Pt; C to 1 Pt (×3); C to 2 Pt", "OH*": "O to 2 Pt"}, "along_the_path": {"before": {"eV_against_the_top_on_the_structures_mesh": -1.09, "parting_C9–H10_Å": 1.1, "forming_H10–O11_Å": 2.43, "bonded": "C to 2 Pt (×2); C to 1 Pt (×3); O to 3 Pt"}, "top": {"eV_against_the_top_on_the_structures_mesh": 0.0, "parting_C9–H10_Å": 1.39, "forming_H10–O11_Å": 1.26, "bonded": "C to 2 Pt (×2); C to 1 Pt (×3); O to 2 Pt"}, "after": {"eV_against_the_top_on_the_structures_mesh": -1.21, "parting_C9–H10_Å": 2.9, "forming_H10–O11_Å": 0.98, "bonded": "C to 2 Pt; C to 1 Pt (×3); C to 3 Pt; O to 2 Pt"}}, "at_the_top": {"bonds_to_the_slab_Å": {"C1–Pt(s)": [2.06, 2.06], "C3–Pt(s)": [2.11], "C5–Pt(s)": [2.27], "C7–Pt(s)": [2.25], "C9–Pt(s)": [2.02, 2.07], "O11–Pt(s)": [2.03, 2.08]}, "own_bonds_Å": {"C1–C3": 1.48, "C3–C5": 1.48, "C5–C7": 1.44, "C7–C9": 1.44, "C9–H10": 1.39}, "bader_charge_e": -0.64, "bader_charges_e": {"C1": -0.14, "C3": -0.03, "C5": -0.04, "C7": -0.05, "C9": -0.3, "O11": -0.79}, "work_function_eV": {"clean": 5.95, "with_it": 5.17}, "d_band_centre_of_the_bonded_atoms_when_clean_eV": -2.18, "largest_move_of_a_slab_atom_Å": 0.33, "wavenumbers_cm-1": "1511i 173 209 311 316 328 383 407 461 478 495 550 570 575 734 787 833 859 880 941 1005 1080 1110 1141 1167 1275 1324 1353 1369 2953 2972 3031 3067", "structure_Å": "C1 0.00 0.00 1.61; H2 0.26 -0.68 2.43; C3 -0.65 1.28 1.95; H4 -1.50 1.21 2.65; C5 0.17 2.49 2.19; H6 -0.33 3.28 2.76; C7 1.60 2.57 2.12; H8 2.08 3.37 2.69; C9 2.45 1.58 1.50; H10 3.66 0.98 1.79; O11 4.68 0.28 1.54; Pt(s) -0.97 -1.10 0.16; Pt(s) 1.45 0.35 0.18; Pt(s) -1.45 1.66 0.04; Pt(s) 0.77 3.37 0.18; Pt(s) 3.41 2.39 -0.08; Pt(s) 3.90 -0.86 0.05; Pt(s) 6.01 1.05 0.12"}}, "run_times": ["a search for a fragment's poses with the learned potential PET-MAD (86 atoms): 477 s on 16 vCPUs (Intel Xeon).", "a search for a step's saddles with the learned potential PET-MAD (87 atoms): 1,496 s on 16 vCPUs (Intel Xeon).", "rev-vdW-DF2 search for a saddle and its ends in our DFT code, with the learned potential PET-MAD choosing the steps, 2 runs (87 atoms): 800 to 2,383 s each on 16 vCPUs (AMD EPYC, Intel Xeon).", "rev-vdW-DF2 relaxation of a slab in our DFT code (76 atoms): 85 s on 16 vCPUs (Intel Xeon).", "rev-vdW-DF2 single point on a slab in our DFT code, with a search for lower electronic states, 3 runs (76 to 87 atoms): 46 to 885 s each on 16 vCPUs (AMD EPYC, Intel Xeon).", "r²SCAN+rVV10 single point on a slab in our DFT code, with a search for lower electronic states, 2 runs (76 to 87 atoms): 184 to 208 s each on 16 vCPUs (AMD EPYC).", "optB88-vdW single point on a slab in our DFT code, with a search for lower electronic states, 2 runs (76 to 87 atoms): 71 to 107 s each on 16 vCPUs (AMD EPYC).", "RPBE single point on a slab in our DFT code, with a search for lower electronic states, 2 runs (76 to 87 atoms): 78 to 111 s each on 16 vCPUs (AMD EPYC).", "searches for saddles and their ends with a learned potential, and not DFT (87 atoms): 21 s on one shared H100.", "rev-vdW-DF2 force constants of an adsorbate by finite differences in our DFT code, 2 runs (87 atoms): 824 to 1,205 s each on 16 vCPUs (Intel Xeon)."]}